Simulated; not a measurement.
{"material": "amorphous Al₆₅Hf₃₀Ta₅ oxide", "family": "amorphous high-κ oxides", "design": {"base": "Al", "second": "Ta", "second_percent": 5, "third": "Hf", "third_percent": 30, "fourth": null, "fourth_percent": 0, "nitrogen": 0}, "nominal_atomic_percent": {"Al": 24.07, "Hf": 11.11, "O": 62.96, "Ta": 1.85}, "method": "One cell of this glass, which learned potentials quenched from the melt and DFT then relaxed. One cell's values scatter about the glass's. Springs kept the hot anions from pairing. So fast a quench leaves more disorder than a real glass has, and the composition may really crystallise or unmix. VASP then calculated the cells in r²SCAN+rVV10 at one k-point, without spin. A cell counts as relaxed if no force is over 0.15 eV/Å. A learned potential proposes how the ions follow a strain or a field, and directions in which it slides are pinned. That can leave one cell's modulus a fifth too high. The moduli are Voigt's averages, an upper bound. Neighbours are counted within 1.32 times the cation's usual distance to its three nearest anions, and their means are over the cations. The mean bond length averages each kind of bond's median. The formation energy is from the elements' crystals and molecules, whose runs had their own cutoff and k-meshes, with no correction. The electrons' responses are plain r²SCAN's. The spectrum is of independent electrons on a finer mesh, with the empty bands raised by HSE06's shift. Tauc's line is fitted where α is 30,000 to 200,000 per cm, and no gap is given where it ends well below the cells' lowest transitions. The index is at 633 nm, from ε∞ in a finite field, with that spectrum's dispersion.", "check_against_measurements": {"summary": "Against measurements on dense films and bulk glasses of oxides and oxynitrides, this method's mean error, and its root-mean-square error in a change, were: density 1% low and 5% (45 cases); Young's modulus 18% low and 21% (29 cases); index 1% high and 3% (34 cases); dielectric constant κ 3% low and 37% (76 cases); Tauc gap 13% low and 23% (31 cases, and 1 with no value). Over amorphous materials of all sorts, they were 1% high and 2% for 50 bond lengths, and 1% high and 13% for 53 coordination numbers. No formation energy or thermal conductivity was compared.", "properties": {"density": {"bar": "met", "least_change_taken_as_resolved": "12%"}, "Young's modulus": {"bar": "missed, with an error in a change of 21% (23% among films), against a bar of 11% and 64% for predicting no change", "least_change_taken_as_resolved": "26%"}, "refractive index": {"bar": "missed, with an error in a change of 4.1% among films, against a bar of 3.5% and 19% for predicting no change", "least_change_taken_as_resolved": "7%"}, "dielectric constant κ": {"bar": "missed, with an error in a change of 37% (45% among films), against a bar of 15% and 90% for predicting no change", "least_change_taken_as_resolved": "57%"}, "Tauc gap": {"bar": "missed, with an error in a change of 23%, against a bar of 9% and 39% for predicting no change", "least_change_taken_as_resolved": "26%"}, "mean bond length": {"bar": "missed, with an error in a change of 2.7% among films, against a bar of 2% and 22% for predicting no change", "least_change_taken_as_resolved": "4%"}, "mean coordination number": {"bar": "missed, with an error in a change of 13% (15% among films), against a bar of 10% and 69% for predicting no change", "least_change_taken_as_resolved": "17%"}}}, "atoms_in_the_cell": {"Al": 24, "Hf": 11, "O": 63, "Ta": 2}, "density_g_per_cm3": 5.947, "youngs_modulus_gpa": 162.937, "mean_coordination": 5.324, "mean_bond_length_angstrom": 1.942, "formation_energy_ev_per_atom": -3.361, "static_dielectric_constant": 11.983, "refractive_index": 1.872, "tauc_gap_ev": 5.188, "bulk_modulus_gpa": 138.322, "shear_modulus_gpa": 62.492, "electronic_dielectric_constant": 3.426, "hse06_gap_between_levels_at_gamma_ev": 4.818, "failures": [], "structure_from_the_learned_potential": {"cubic_cell_side_angstrom": 10.373, "positions_angstrom": {"Al": [[0.627, 0.34, 1.485], [8.488, 8.392, 0.904], [10.189, 8.002, 8.738], [1.914, 0.925, 4.21], [0.019, 10.201, 6.444], [5.544, 5.972, 9.645], [4.218, 7.491, 4.471], [9.287, 5.789, 2.855], [4.93, 0.162, 5.016], [3.661, 4.997, 7.013], [10.04, 8.859, 3.499], [8.992, 2.472, 5.393], [7.045, 10.047, 7.437], [1.771, 6.191, 2.531], [1.622, 5.802, 9.762], [7.737, 0.346, 4.601], [6.401, 6.713, 2.257], [4.343, 5.115, 1.568], [8.615, 2.589, 2.363], [1.468, 4.169, 4.82], [7.838, 3.975, 8.818], [7.453, 7.748, 5.043], [7.217, 1.603, 9.951], [6.194, 0.324, 1.929]], "Hf": [[0.288, 4.79, 7.287], [5.565, 9.372, 9.951], [7.846, 6.745, 7.872], [3.015, 9.235, 2.521], [6.787, 4.925, 4.634], [4.498, 7.964, 7.466], [1.582, 7.585, 5.937], [2.551, 1.98, 7.214], [3.997, 2.609, 10.147], [5.7, 2.616, 6.723], [2.08, 9.513, 9.316]], "O": [[1.505, 2.601, 3.92], [7.368, 3.194, 5.562], [8.644, 2.803, 9.849], [6.555, 0.677, 6.016], [0.655, 2.642, 7.978], [8.718, 7.894, 9.593], [0.145, 4.736, 9.504], [4.922, 4.382, 10.328], [1.981, 3.203, 0.018], [7.208, 5.448, 9.396], [2.587, 8.423, 4.505], [7.507, 0.114, 9.076], [1.457, 0.78, 5.943], [4.168, 1.441, 6.086], [1.847, 9.392, 0.949], [8.999, 0.849, 6.184], [5.695, 5.113, 2.888], [6.738, 6.417, 6.187], [8.138, 6.857, 1.814], [0.313, 7.211, 3.017], [4.917, 8.829, 5.573], [3.818, 8.525, 9.544], [4.055, 3.193, 8.097], [2.114, 5.495, 8.069], [8.274, 4.198, 3.024], [0.098, 8.816, 5.358], [3.773, 3.351, 1.795], [8.738, 1.622, 3.842], [0.939, 10.163, 3.276], [6.967, 9.249, 1.108], [7.771, 8.597, 6.735], [5.344, 9.826, 7.944], [6.193, 7.661, 8.894], [2.445, 3.795, 6.253], [6.667, 2.696, 8.49], [7.422, 1.625, 1.427], [0.304, 9.538, 8.054], [5.307, 6.655, 0.898], [9.629, 9.445, 1.72], [3.633, 6.561, 5.909], [2.151, 1.4, 1.831], [2.536, 5.618, 0.937], [1.168, 7.524, 9.684], [6.003, 7.429, 3.848], [2.478, 4.804, 3.468], [8.614, 4.711, 7.471], [6.178, 0.421, 3.67], [0.952, 5.754, 5.517], [5.125, 4.312, 5.896], [4.654, 9.764, 1.57], [0.391, 4.861, 2.241], [0.482, 0.78, 10.063], [5.46, 1.176, 0.044], [2.938, 0.982, 8.947], [3.532, 0.325, 3.899], [10.25, 3.601, 5.592], [10.229, 2.355, 1.573], [4.594, 5.997, 8.168], [2.569, 8.566, 7.417], [8.287, 9.098, 4.124], [3.432, 7.183, 2.749], [9.951, 6.848, 7.452], [8.363, 6.289, 4.372]], "Ta": [[0.216, 2.642, 9.834], [1.848, 3.298, 2.105]]}}, "structure_relaxed_by_dft": {"cubic_cell_side_angstrom": 10.359, "positions_angstrom": {"Al": [[0.631, 0.35, 1.465], [8.484, 8.379, 0.901], [10.17, 7.977, 8.725], [1.917, 0.906, 4.251], [0.005, 10.184, 6.451], [5.532, 5.959, 9.629], [4.211, 7.482, 4.464], [9.272, 5.779, 2.856], [4.92, 0.171, 5.01], [3.662, 4.982, 7.002], [10.026, 8.862, 3.49], [8.977, 2.472, 5.389], [7.035, 10.031, 7.436], [1.771, 6.191, 2.535], [1.618, 5.784, 9.751], [7.723, 0.348, 4.601], [6.392, 6.724, 2.252], [4.337, 5.127, 1.563], [8.606, 2.581, 2.363], [1.477, 4.154, 4.809], [7.822, 3.961, 8.8], [7.44, 7.738, 5.031], [7.208, 1.594, 9.945], [6.184, 0.326, 1.929]], "Hf": [[0.288, 4.782, 7.263], [5.556, 9.343, 9.95], [7.83, 6.729, 7.855], [3.003, 9.233, 2.515], [6.774, 4.91, 4.623], [4.494, 7.956, 7.455], [1.574, 7.577, 5.927], [2.55, 1.983, 7.221], [3.979, 2.593, 10.153], [5.686, 2.611, 6.715], [2.073, 9.491, 9.302]], "O": [[1.533, 2.576, 3.909], [7.352, 3.182, 5.552], [8.624, 2.798, 9.838], [6.539, 0.676, 6.018], [0.649, 2.647, 7.961], [8.702, 7.866, 9.58], [0.127, 4.737, 9.499], [4.899, 4.381, 10.312], [1.98, 3.228, 0.002], [7.189, 5.432, 9.375], [2.58, 8.42, 4.493], [7.505, 0.106, 9.072], [1.451, 0.772, 5.967], [4.154, 1.445, 6.072], [1.832, 9.363, 0.946], [8.983, 0.853, 6.179], [5.682, 5.123, 2.874], [6.721, 6.406, 6.17], [8.131, 6.844, 1.809], [0.314, 7.206, 3.012], [4.902, 8.825, 5.564], [3.81, 8.504, 9.521], [4.05, 3.19, 8.091], [2.109, 5.471, 8.059], [8.259, 4.189, 3.02], [0.096, 8.819, 5.343], [3.775, 3.358, 1.801], [8.73, 1.619, 3.842], [0.944, 10.176, 3.264], [6.966, 9.232, 1.12], [7.755, 8.584, 6.72], [5.335, 9.814, 7.942], [6.187, 7.646, 8.88], [2.449, 3.784, 6.241], [6.649, 2.681, 8.484], [7.42, 1.618, 1.43], [0.289, 9.517, 8.05], [5.302, 6.663, 0.888], [9.625, 9.438, 1.711], [3.615, 6.554, 5.904], [2.183, 1.397, 1.758], [2.532, 5.612, 0.939], [1.167, 7.504, 9.662], [5.989, 7.438, 3.839], [2.48, 4.797, 3.465], [8.6, 4.693, 7.451], [6.167, 0.435, 3.671], [0.957, 5.741, 5.499], [5.113, 4.308, 5.883], [4.652, 9.741, 1.575], [0.394, 4.842, 2.25], [0.491, 0.786, 10.031], [5.455, 1.169, 0.06], [2.945, 0.982, 8.948], [3.526, 0.332, 3.891], [10.248, 3.586, 5.572], [10.225, 2.34, 1.574], [4.588, 5.991, 8.152], [2.558, 8.563, 7.399], [8.275, 9.09, 4.111], [3.431, 7.165, 2.745], [9.942, 6.839, 7.426], [8.354, 6.281, 4.37]], "Ta": [[0.208, 2.654, 9.818], [1.855, 3.292, 2.104]]}}, "run_times": ["melt and quench on the learned potential PET-MAD-S 1.6 (with VASP's single points, to correct its pressure), 6 runs (100 to 102 atoms): 4,837 to 5,953 s each on 4 vCPUs (AMD EPYC).", "r²SCAN+rVV10 relaxation in VASP, 6 runs (100 to 102 atoms): 247 to 517 s each on 16 vCPUs (AMD EPYC).", "r²SCAN response to a field in VASP, 4 runs (100 atoms): 890 to 1,333 s each on 16 vCPUs (AMD EPYC, Intel Xeon).", "r²SCAN+rVV10 force constants in VASP, 4 runs (100 atoms): 441 to 698 s each on 16 vCPUs (AMD EPYC).", "r²SCAN+rVV10 elastic constants in VASP, 6 runs (100 to 102 atoms): 826 to 1,442 s each on 16 vCPUs (AMD EPYC).", "HSE06 levels in VASP, 4 runs (100 atoms): 123 to 255 s each on 16 vCPUs (AMD EPYC).", "r²SCAN optical spectrum in VASP, 4 runs (100 atoms): 456 to 961 s each on 16 vCPUs (AMD EPYC, Intel Xeon)."]}